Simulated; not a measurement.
{"formula": "Ti3NiAl2O", "space_group": "Fd-3m", "property": "pair of antisites", "of": {"defect": "Al and Ni on each other's sites", "charge": 0}, "method": {"name": "r²SCAN supercell, relaxed in a fixed cell", "program": "dft", "known_error": "It wasn't checked against measurement; in our tests larger cells changed it by up to 0.52 eV, and may change it by more where the two atoms aren't neighbours or leave their sites."}, "notes": ["Two nearby atoms of unlike elements, from among Al, Ni and Ti, were exchanged in a supercell of 56 atoms that repeats every 8.0 Å, and all atoms were relaxed in the fixed cell."], "structure": {"origin_choice": 2, "cell": {"a": 11.32}, "sites": [["Ti", "48f", 0.4395, 0.125, 0.125], ["Ni", "16c", 0, 0, 0], ["Al", "32e", 0.2076, 0.2076, 0.2076], ["O", "16d", 0.5, 0.5, 0.5]], "relaxed_in": "r²SCAN", "starting_structure": "a measured one from the Crystallography Open Database"}, "values": {"energy_to_exchange_two_nearby_atoms_eV": 1.13}, "ground_state": {"method": "r²SCAN", "program": "dft", "energy_above_hull_meV_per_atom": 0, "magnetic_order": "none"}, "notes_on_the_results": {"notes": ["The cheapest pair is Al–Ni (2.45 Å), whose exchange takes 1.13 eV.", "The mean distance to the atoms that were nearest to each site goes from 2.59 to 2.58 Å with Ni on Al's site (3 Ti, 4 Al and 2 Ni, which end at 2.38 to 2.69 Å) and from 2.45 to 2.53 Å with Al on Ni's site (1 Ni and 5 Al, which end at 2.38 to 2.60 Å).", "A learned potential (PET-OMat) finds the crystal itself ready to distort, which may be its own error, so DFT started from the undistorted crystal. Other minima weren't looked for, and one may be lower. Also relaxed: Al–Ti (2.69 Å), 1.60 eV higher; Al–Ti (2.94 Å), 1.66 eV higher; Ni–Ti (2.93 Å), 2.70 eV higher. That comparison is only on the relaxation's coarser k-points."]}, "run_times": {"this_property": ["The learned potential PET-OMat, relaxations of a supercell with an antisite pair (56 atoms, 4 defect positions): 70 s on 16 vCPUs (AMD EPYC).", "r²SCAN relaxation in a fixed cell, 5 runs (56 atoms, 25 k-points): from 53 s (5 steps) to 81 s (7 steps) on 16 vCPUs (AMD EPYC), summing to 5.6 min.", "r²SCAN single point, 10 runs: from 77 s (56 atoms, 25 k-points, spin-polarised) to 3.0 min (56 atoms, 196 k-points) on 16 vCPUs (AMD EPYC), summing to 17 min.", "r²SCAN single point (28 atoms, 50 k-points): 17 s on 4 vCPUs (AMD EPYC).", "Together these used 6.4 vCPU-hours.", "Its runs, timed or not, include those on the perfect crystal."]}}